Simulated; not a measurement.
{"formula": "K2Ag2ThTe4", "space_group": "C2/m", "property": "relaxed structure and formation energy", "method": {"name": "r²SCAN+rVV10", "program": "our DFT code"}, "notes": ["A learned potential took the relaxation's first steps, and DFT finished it. No distortion of lower symmetry was looked for, except any that an order of spins or orbitals brings, so the crystal may be unstable against one.", "The values with spin–orbit coupling rest on a further run, with no atom moved. All the others leave it out. In our tests on ThN and ThTe, the coupling raised the formation energy by 0.01 eV per atom in our DFT code, but by 0.06 and 0.03 in VASP.", "The hull is built from a list of measured and predicted phases of these elements, in the same method. Most of those were relaxed by a learned potential and then loosely by DFT, which in a few left the potential's cell as it was.", "In our tests the cohesive energies of 22 transition metals missed by 0.4 eV per atom on average, and a compound carries its elements' errors in proportion.", "In our tests the cohesive energies of Th to Cm missed by up to 1 eV per atom.", "A label such as Te1 counts that element's sites, in the structure's order.", "The formation energy is relative to bcc K, fcc Ag, fcc Th and trigonal Te.", "Our list of phases has no other structure of this formula, so none was compared.", "Thorium has no stable isotope, so this crystal is radioactive.", "r²SCAN+rVV10 puts Cu's and Ag's filled d levels too high, so such a compound's gap is typically 0.6 to 1.1 eV too narrow, and can close."], "values": {"formation_energy_eV_per_atom": -1.044, "energy_above_hull_meV_per_atom": 0, "cohesive_energy_eV_per_atom": 3.77, "band_gap_eV": 0.88, "gap_is_direct": true, "least_direct_gap_eV": 0.88, "density_g_per_cm3": 5.93, "volume_Å3_per_atom": 32.27, "magnetic_order": "none", "formation_energy_with_spin_orbit_eV_per_atom": -1.039, "band_gap_with_spin_orbit_eV": 0.82, "least_direct_gap_with_spin_orbit_eV": 0.82, "dimensions_of_bonding": 3, "is_polar": false, "nearest_neighbours_Å": {"Ag–Te": 2.83, "Th–Te": 3.13, "K–Te": 3.49}, "neighbours": {"K": "7 Te at 3.49 to 3.71 Å", "Ag": "4 Te (1 at 2.83, 2 at 2.85 and 1 at 2.91 Å) and 2 Ag at 3.05 Å [AgTe₄ tetrahedron, angles 104 to 116°]", "Th": "6 Te (2 at 3.13 and 4 at 3.15 Å) [ThTe₆ octahedron, angles 86 to 94°]", "Te1": "3 Ag (2 at 2.85 and 1 at 2.91 Å), 1 Th at 3.13 Å and 3 K (2 at 3.49 and 1 at 3.60 Å)", "Te2": "1 Ag at 2.83 Å, 2 Th at 3.15 Å and 4 K (2 at 3.64 and 2 at 3.71 Å)"}, "shortest_distances_of_other_pairs_Å": {"Ag–Th": 3.79, "K–Ag": 3.81}, "lowest_mixture_of_other_formulas": [{"formula": "KAgThTe3", "space_group": "Cmcm", "share_of_atoms": 0.667, "formation_energy_eV_per_atom": -1.169, "structure_is_from": "Alexandria"}, {"formula": "KAgTe", "space_group": "P6_3/mmc", "share_of_atoms": 0.333, "formation_energy_eV_per_atom": -0.743, "structure_is_by_analogy": true}], "energy_above_that_mixture_meV_per_atom": -18}, "structure": {"cell": {"a": 16.289, "b": 4.507, "c": 8.445, "beta": 110.47}, "sites": [["K", "4i", 0.1345, 0, 0.5722], ["Ag", "4i", 0.3143, 0, 0.007], ["Th", "2a", 0, 0, 0], ["Te", "4i", 0.2012, 0, 0.2083], ["Te", "4i", 0.4859, 0, 0.2498]], "relaxed_in": "r²SCAN+rVV10", "before_relaxation": {"source": "a calculated one from the Alexandria database", "space_group": "C2/m", "cell": {"a": 16.482, "b": 4.567, "c": 8.541, "beta": 109.91}, "sites": [["K", "4i", 0.1366, 0, 0.5776], ["Ag", "4i", 0.3182, 0, 0.0101], ["Th", "2a", 0, 0, 0], ["Te", "4i", 0.1991, 0, 0.2022], ["Te", "4i", 0.488, 0, 0.2482]]}}, "notes_on_the_results": {"notes": ["Through its 4 Te, Ag shares edges with 2 Ag and 2 Th, and corners with 2 Ag (Ag–Te–Ag 104°) and 1 Th. Through its 6 Te, Th shares edges with 4 Ag and 2 Th, and corners with 2 Ag. That count leaves out K.", "The relaxed crystal is itself among the listed phases, one from Alexandria.", "No moments survive from a start with parallel spins.", "The band gap is direct, at Γ."], "on_the_method": {"known_error": "On compounds with a large volume per atom in our tests, it missed measured formation enthalpies by 0.06 eV per atom and volumes by 1.7% on average. Its competing phases and elements may have used any of our builds. Put on one zero, their energies agreed within 0.13 meV per atom in nine of ten, but about one magnetic run in fifty ended in another state."}}, "run_times": {"relaxation_and_ground_state": ["The learned potential PET-MAD, first guess at the structure, which DFT may not use (9 atoms): 16 s on 4 vCPUs (AMD EPYC).", "Our DFT code, r²SCAN+rVV10 single point, 3 runs (9 atoms): from 12 s (48 k-points) to 35 s (144 k-points) on 4 vCPUs (Intel Xeon), summing to 66 s.", "Our DFT code, r²SCAN+rVV10 single point (9 atoms, 192 k-points): 12 s on 16 vCPUs (Intel Xeon).", "Our DFT code, r²SCAN+rVV10 relaxation (9 atoms, 80 k-points, 5 steps): 11 s on 16 vCPUs (Intel Xeon).", "Our DFT code, r²SCAN+rVV10 single point with band energies (9 atoms, 80 k-points, bands at 141 k-points): 16 s on 16 vCPUs (Intel Xeon).", "Our DFT code, r²SCAN+rVV10 single point with band energies (9 atoms, 80 k-points, bands at 5 k-points): 14 s on 4 vCPUs (Intel Xeon).", "Our DFT code, r²SCAN+rVV10+SOC single point with band energies (9 atoms, 48 k-points, bands at 11 k-points): 18 s on 16 vCPUs (Intel Xeon).", "Together these used 22 vCPU-minutes."]}}